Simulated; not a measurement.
{"material": "amorphous B₅₀C₅₀ at 2.099 g/cm³", "nominal_atomic_percent": {"B": 50.0, "C": 50.0}, "how_its_cells_were_made": "Learned potentials (NEPs) cooled 6 melts of about 100 atoms (starting temperature 3000 to 3700 K) at 6.6 to 32 K/ps, at the stated density. Of several coolings of each, the amorphous one of lowest energy was annealed by the learned potential PET-MAD. The amorphous ones were 6 from NEP89. VASP, in r²SCAN+rVV10 without spin, then relaxed each glass's atoms at 0 K. Springs hindered gas molecules from forming while it was hot. The density is an input. So fast a quench leaves far more dangling bonds than a real film has, and the composition may really crystallise or unmix.", "cell": "Number 2 of 6. One cell's values scatter about the glass's.", "atoms_in_the_cell": {"B": 50, "C": 50}, "structure": {"method": "A learned potential's quench, last relaxed in r²SCAN+rVV10 by our DFT code.", "cubic_cell_side_angstrom": 9.665, "positions_angstrom": {"B": [[6.92, 8.02, 1.05], [7.07, 0.62, 6.64], [1.18, 7.81, 7.06], [7.07, 4.39, 8.39], [1.19, 2.63, 6.94], [4.16, 4.63, 0.95], [0.98, 7.43, 1.93], [1.05, 0.62, 4.95], [1.96, 1.6, 2.77], [2.72, 2.24, 5.79], [7.62, 5.82, 7.73], [4.56, 2.23, 0.25], [6.86, 5.38, 5.25], [4.56, 8.03, 5.78], [4.71, 9.25, 0.37], [9.52, 3.56, 8.98], [0.56, 6.41, 7.97], [3.5, 3.62, 8.03], [8.39, 9.5, 4.46], [5.85, 6.49, 0.06], [4.58, 5.36, 3.24], [5.82, 8.38, 8.12], [2.95, 6.15, 9.03], [8.99, 4.18, 6.3], [0.69, 3.59, 1.86], [8.76, 4.84, 3.59], [5.3, 2.25, 6.34], [6.68, 6.09, 2.61], [5.86, 0.79, 4.2], [5.32, 6.48, 7.11], [6.47, 3.41, 7.1], [8.35, 5.12, 0.98], [4.0, 1.21, 1.45], [0.93, 5.91, 2.61], [2.65, 8.95, 4.27], [5.4, 1.36, 8.32], [6.77, 8.65, 5.7], [1.36, 6.15, 6.32], [8.45, 7.16, 0.17], [1.34, 8.11, 0.24], [5.33, 4.28, 8.23], [3.13, 3.32, 3.27], [5.62, 7.91, 3.55], [1.31, 9.14, 2.47], [8.38, 8.13, 7.36], [0.82, 3.1, 4.46], [3.04, 7.59, 7.6], [4.24, 4.1, 5.43], [2.8, 1.61, 8.63], [3.12, 6.34, 4.46]], "C": [[5.56, 6.22, 5.58], [5.87, 7.68, 5.01], [2.68, 2.33, 7.32], [3.73, 2.76, 4.64], [9.52, 8.73, 2.14], [8.65, 6.84, 8.25], [5.9, 8.32, 9.63], [1.82, 7.36, 8.64], [4.57, 9.58, 2.02], [8.33, 9.01, 2.97], [4.92, 1.85, 4.91], [2.24, 8.56, 1.38], [5.77, 9.44, 2.94], [6.44, 1.81, 7.37], [7.03, 8.84, 7.24], [5.11, 6.78, 2.66], [0.82, 2.93, 0.4], [2.51, 1.44, 1.35], [9.46, 4.87, 2.11], [8.19, 4.2, 9.42], [4.4, 5.48, 4.82], [2.39, 7.31, 6.24], [7.07, 8.89, 2.36], [3.18, 7.82, 5.05], [3.72, 8.45, 1.49], [7.54, 4.58, 6.57], [4.55, 7.9, 7.35], [1.76, 5.79, 3.91], [4.55, 3.64, 9.44], [2.57, 4.88, 8.23], [1.15, 2.01, 5.54], [9.55, 8.06, 0.82], [1.22, 4.98, 7.83], [9.6, 4.34, 4.86], [7.37, 5.41, 3.8], [1.49, 3.0, 3.07], [6.04, 5.79, 8.32], [1.03, 5.37, 5.01], [4.28, 7.1, 1.53], [4.24, 0.84, 9.05], [7.17, 6.36, 1.06], [4.83, 3.66, 6.79], [3.91, 4.3, 2.41], [7.14, 0.45, 5.09], [9.63, 9.34, 5.43], [4.08, 6.15, 0.5], [1.91, 0.35, 3.67], [1.86, 1.99, 0.21], [0.34, 3.79, 7.46], [9.61, 8.61, 6.58]]}}, "density": {"method": "It's an input.", "g_per_cm3": 2.1}, "pressure": {"method": "The static pressure at that density, in r²SCAN+rVV10 by our DFT code.", "known_error": "It was within 1.5 GPa of VASP's in 19 films. It depends on the quench, and isn't a prediction of a deposited film's stress.", "gpa": 0.6}, "thermal_conductivity": {"method": "Calculated by the harmonic theory of Allen and Feldman, in r²SCAN+rVV10 without spin, by our plane-wave PAW DFT code. That relaxed the cell's atoms again at its volume, to 0.003 eV/Å, and found its force constants by perturbation theory, at 500 eV and the k-point (¼, ¼, ¼). They were interpolated to 4×4×4 wavevectors. The long-ranged forces of the Born charges are left out in this cell, where the filled and empty levels at that k-point, which may be a defect's, lie within 0.5 eV, and the levels there are smeared by 0.05 eV. A mode's diffusivity sums its couplings to the others by the heat flux, and we gave that sum's delta function a Gaussian's standard deviation of 2.3 meV, which is four spacings of the lower half of the modes. The modes have Bose–Einstein statistics, and the structure is frozen at every temperature. Anharmonicity, the long free paths of sound waves, any electrons' heat and a film's interfaces are left out.", "known_error": "It failed its check, and can read far too low. For 17 films of silicon nitride, silicon and carbon at room temperature, it gave a median 0.7 of the measured value, and 0.4 to 1.0 for eight in ten. It told them apart no better than one constant does. Hydrogenated silicon came out at a third of the measured value, and a bulk diamond-like carbon at under a tenth. Three carbon films read 0.8 to 1.5 at room temperature, and 0.4 to 0.9 at 100 K.", "cautions": ["Some of these results are doubtful; see the notes after them."], "at_300_k_w_per_m_k": 1.56, "along_x_y_and_z_at_300_k_w_per_m_k": [1.5, 1.21, 1.98], "by_temperature_w_per_m_k": {"100 K": 0.405, "150 K": 0.736, "200 K": 1.06, "250 K": 1.34, "300 K": 1.56, "400 K": 1.89, "500 K": 2.1, "600 K": 2.24}, "notes_on_the_results": {"cautions": ["In this cell, halving or doubling the Gaussian changes the value at 100 K by 21%."]}}, "run_times": ["r²SCAN+rVV10 relaxation, perturbation theory and Allen–Feldman sums in our DFT code (100 atoms): 285 s on 16 vCPUs (AMD EPYC)."]}